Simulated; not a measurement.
{"formula": "Ce2ScB6C3", "space_group": "P6/mmm", "property": "relaxed structure and formation energy", "method": {"name": "r²SCAN", "program": "dft", "known_error": "On alloys and other crystals with few anions or none in our tests, it missed measured formation enthalpies by 0.05 eV per atom and volumes by 1.5% on average. Its competing phases and elements may have used any of our builds. Put on one zero, their energies agreed within 0.13 meV per atom in nine of ten, but about one magnetic run in fifty ended in another state."}, "notes": ["A learned potential took the relaxation's first steps, and DFT finished it. No distortion of lower symmetry was looked for, except any that an order of spins or orbitals brings, so the crystal may be unstable against one.", "The hull is built from a list of measured and predicted phases of these elements, in the same method. Most of those were relaxed by a learned potential and then loosely by DFT, which in a few left the potential's cell as it was.", "In our tests the cohesive energies of 22 transition metals missed by 0.4 eV per atom on average, and a compound carries its elements' errors in proportion.", "The states at the Fermi level are averaged over about 0.1 eV.", "Our list of phases has no other structure of this formula, so none was compared.", "r²SCAN leaves the 4f electron of trivalent Ce at the Fermi level, which can make an insulator a metal. A partly filled 4f shell has several states in r²SCAN, and a calculation can end in one that is up to 0.1 eV per atom above the lowest."], "values": {"formation_energy_eV_per_atom": -0.657, "energy_above_hull_meV_per_atom": 0, "cohesive_energy_eV_per_atom": 6.65, "band_gap_eV": 0.0, "states_at_fermi_level_per_eV_per_atom": 0.42, "unenhanced_sommerfeld_coefficient_mJ_per_K2_per_mol_of_atoms": 0.98, "density_g_per_cm3": 5.35, "volume_Å3_per_atom": 11.01, "magnetic_order": "none", "dimensions_of_bonding": 3, "is_polar": false, "nearest_neighbours_Å": {"B–C": 1.49, "Sc–B": 2.52, "Ce–C": 2.59}, "neighbours": {"Ce": "6 C at 2.59 Å, 12 B at 2.99 Å, 5 Ce (2 at 3.55 and 3 at 3.79 Å) and 3 Sc at 3.79 Å", "Sc": "12 B at 2.52 Å, 2 Sc at 3.55 Å and 6 Ce at 3.79 Å", "B": "1 C at 1.49 Å, 2 B at 1.79 Å and 2 Sc at 2.52 Å", "C": "2 B at 1.49 Å (180° apart) and 4 Ce at 2.59 Å"}, "lowest_mixture_of_other_formulas": [{"formula": "CeB2C2", "space_group": "P4/mbm", "share_of_atoms": 0.417, "formation_energy_eV_per_atom": -0.517, "structure_is_from": "the Materials Project"}, {"formula": "CeB2C", "space_group": "R-3m", "share_of_atoms": 0.333, "formation_energy_eV_per_atom": -0.599, "structure_is_from": "the Materials Project"}, {"formula": "ScB2", "space_group": "P6/mmm", "share_of_atoms": 0.25, "formation_energy_eV_per_atom": -0.903, "structure_is_from": "the Materials Project"}], "energy_above_that_mixture_meV_per_atom": -17}, "structure": {"cell": {"a": 6.558, "c": 3.549}, "sites": [["Ce", "2c", "1/3", "2/3", 0], ["Sc", "1a", 0, 0, 0], ["B", "6k", 0.2735, 0, 0.5], ["C", "3g", 0.5, 0, 0.5]], "relaxed_in": "r²SCAN", "before_relaxation": {"source": "a calculated one, made by putting other elements into a structure from the Materials Project or the Crystallography Open Database and relaxing it with the learned potential PET-OMat", "space_group": "P6/mmm", "cell": {"a": 6.573, "c": 3.551}, "sites": [["Ce", "2c", "1/3", "2/3", 0], ["Sc", "1a", 0, 0, 0], ["B", "6k", 0.274, 0, 0.5], ["C", "3g", 0.5, 0, 0.5]]}}, "notes_on_the_results": {"notes": ["Through its 6 C, Ce shares faces with 2 Ce, edges with 3 Ce, and corners with 6 Ce (Ce–C–Ce 180°). That count leaves out Sc and B.", "The formation energy is relative to fcc Ce, hcp Sc (ferromagnetic in r²SCAN, unlike the real metal; the moments lower that metal by about 40 meV per Sc atom), α-rhombohedral B and graphite.", "The relaxed crystal is itself among the listed phases, one built by analogy with a form of Th₂ScB₆C₃.", "Weak moments appear on a coarse mesh of k-points, but not on the finest."]}, "run_times": {"relaxation_and_ground_state": ["r²SCAN single point, 9 runs: from 8 s (12 atoms, 270 k-points, light settings) to 39 s (12 atoms, 360 k-points, spin-polarised, light settings) on 4 vCPUs (Intel Xeon), summing to 3.0 min.", "r²SCAN single point, 4 runs (spin-polarised): from 7 s (12 atoms, 896 k-points) to 48 s (24 atoms, 180 k-points, light settings) on 16 vCPUs, summing to 86 s.", "r²SCAN relaxation, 2 runs (12 atoms, 396 k-points, spin-polarised, 6 steps): 13 to 25 s each on 16 vCPUs (Intel Xeon).", "r²SCAN single point with band energies (12 atoms, 396 k-points, bands at 158 k-points): 4 s on 16 vCPUs (AMD EPYC).", "Together these used 46 vCPU-minutes."]}}